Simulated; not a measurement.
{"formula": "SiO2", "space_group": "P6_322", "property": "Seebeck coefficient against doping and temperature", "of": {"carriers": "electrons"}, "method": {"name": "Boltzmann equation at a constant relaxation time, on HSE06's bands with spin–orbit coupling, as our own script fitted them to its levels and r²SCAN's", "program": "The DFT code and BoltzTraP2 26.3.1", "known_error": "In our only tests with gaps over 1 eV in r²SCAN, on three oxides and TiCoSb, whose gaps reach 2.2 eV, it fell short of all 14 measured coefficients, typically by a third. Our checks add no k-points between the lines that a note describes, so a value can occasionally be off by several times what they show, above all where many bands cross near an edge, as in a supercell."}, "notes": ["Each mass is that of one parabolic band with as many electrons and the same conductivity or Seebeck coefficient.", "The values without an axis are for grains of all orientations side by side.", "While one sign of carrier conducts, the coefficient depends on how the relaxation time changes with energy, and not on its length. The second set of values has scattering in proportion to the density of states, which in doped crystals missed measurements by more, nearly always falling short, and sometimes had the wrong sign.", "The highest power factor is sought among the dopings of 10¹⁷ to 10²¹ per cm³ that give the coefficient the carriers' own sign, and leave the Fermi level within 0.5 eV of the gap.", "Doping only moves the Fermi level in the static crystal's bands, which is crude at 10²¹ per cm³. Phonon drag and polarons are left out, and whether the crystal can be so doped or so heated isn't calculated.", "The remaining notes are on the crystal's structure and ground state.", "The gap in r²SCAN is typically 20 to 30% too narrow, by our tests."], "caution": "Some of these results are doubtful; see the notes after them.", "values": {"net_doping_per_cm3": [1e+18, 1e+19, 1e+20, 1e+21], "seebeck_coefficient_microvolt_per_K": {"300 K": [-421, -228, -77, null], "600 K": [-511, -314, -136, null], "900 K": [-564, -367, -180, null]}, "seebeck_coefficient_with_scattering_by_density_of_states_microvolt_per_K": {"300 K": [-377, -188, -52, null], "600 K": [-465, -270, -101, null], "900 K": [-517, -320, -139, null]}, "seebeck_coefficient_by_axis_microvolt_per_K": {"a": {"300 K": [-420, -228, -77, null], "600 K": [-510, -314, -136, null], "900 K": [-564, -366, -180, null]}, "c": {"300 K": [-421, -228, -77, null], "600 K": [-511, -315, -136, null], "900 K": [-564, -367, -180, null]}}, "conductivity_over_relaxation_time_1e18_per_ohm_m_s": {"300 K": [0.049, 0.49, 4.8, null], "600 K": [0.048, 0.48, 4.7, null], "900 K": [0.048, 0.47, 4.7, null]}, "conductivity_over_relaxation_time_by_axis_1e18_per_ohm_m_s": {"a": {"300 K": [0.049, 0.49, 4.8, null], "600 K": [0.048, 0.48, 4.7, null], "900 K": [0.047, 0.47, 4.7, null]}, "c": {"300 K": [0.049, 0.49, 4.8, null], "600 K": [0.049, 0.48, 4.8, null], "900 K": [0.048, 0.48, 4.7, null]}}, "fermi_level_above_the_conduction_band_bottom_eV": {"300 K": [-0.06, 0.01, 0.13, null], "600 K": [-0.18, -0.05, 0.12, null], "900 K": [-0.31, -0.13, 0.09, null]}, "conductivity_mass_in_electron_masses": {"300 K": [0.57, 0.58, 0.59, null], "600 K": [0.58, 0.58, 0.59, null], "900 K": [0.59, 0.59, 0.6, null]}, "seebeck_mass_in_electron_masses": {"300 K": [0.57, 0.57, 0.57, null], "600 K": [0.57, 0.57, 0.58, null], "900 K": [0.57, 0.58, 0.58, null]}, "highest_power_factor_over_relaxation_time_1e10_W_per_m_K2_s": {"300 K": 3.2, "600 K": 8.8, "900 K": 16}, "doping_at_that_power_factor_per_cm3": {"300 K": 4e+19, "600 K": 1e+20, "900 K": 2e+20}, "seebeck_coefficient_at_that_power_factor_microvolt_per_K": {"300 K": -130, "600 K": -131, "900 K": -132}, "gap_of_these_bands_eV": 7.31}, "structure": {"cell": {"a": 5.035, "c": 8.565}, "sites": [["Si", "4f", "1/3", "2/3", 0.063], ["O", "2c", "1/3", "2/3", 0.25], ["O", "6g", 0.4129, 0, 0]], "relaxed_in": "r²SCAN", "starting_structure": "a calculated one from the Materials Project"}, "ground_state": {"method": "r²SCAN", "program": "dft", "energy_above_hull_meV_per_atom": 13, "magnetic_order": "none"}, "notes_on_the_results": {"notes": ["The bands are r²SCAN's, corrected by a fit to HSE06's own levels at 40 k-points. Near the edges the fit misses a point that is left out of it by about 1 meV, on average.", "The bands have a gap of 7.31 eV, against a gap of 6.17 eV in r²SCAN with spin–orbit coupling.", "Within 0.3 eV of their bottom, the conduction bands have minima at Γ (one valley).", "The sums count the calculated bands' states within 1.2 eV of the band edges, with BoltzTraP2's limit on the Fermi function's argument (fd._FD_XMAX) set to 60. For the second set, our script finds the mean squared velocity at each energy in bins of 0.005 meV, on up to eight randomly shifted k-meshes.", "BoltzTraP2 interpolated the bands from 253 k-points that symmetry leaves distinct, and misses further points near the edges by about 2 meV. The crystal's lattice planes lie up to 8.6 Å apart, so each k-point near a band edge was put on a line of 20 across the zone, at right angles to those planes. As a check, the sums were repeated with lines of half as many, and with a Fourier series that is smoother from one line to the next, each time with other random shifts. That changes the given tables of Seebeck coefficients and conductivities by 2% or less, with a coefficient's size taken as at least 86 μV/K and at most 500.", "A null Seebeck coefficient at one doping is where the Fermi level would lie over 0.5 eV beyond the gap, which wasn't calculated.", "The remaining notes are on the crystal's structure and ground state.", "The crystal lies 13 meV per atom above another structure of this formula, a measured one (COD 9005017) in space group P3_221."]}, "run_times": {"this_property": ["r²SCAN+SOC single point with band energies, 6 runs (12 atoms, 75 k-points): from 9 s (bands at 10 k-points) to 74 s (bands at 187 k-points) on 16 vCPUs, summing to 2.2 min.", "Gaussian-process model of a hybrid's correction to the bands, 3 runs: 1 to 2 s each on 4 vCPUs (AMD EPYC), summing to 4 s.", "HSE06+SOC single point with band energies, 2 runs (12 atoms, 48 k-points, light settings): 2.1 min (bands at 14 k-points) and 2.5 min (bands at 18 k-points) on 16 vCPUs (AMD EPYC).", "BoltzTraP2, band interpolation and Boltzmann transport, 3 runs (12 atoms, 16 bands): from 76 s (168 irreducible k-points) to 89 s (253 irreducible k-points) on 4 vCPUs (AMD EPYC), summing to 4.2 min.", "BoltzTraP2, band interpolation and search for valleys (12 atoms, 16 bands, 72 irreducible k-points): 6 s on 4 vCPUs (AMD EPYC).", "Together these used 2.1 vCPU-hours."]}}